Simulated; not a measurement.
{"material": "amorphous Ga₂₃Ge₁₀Se₅₄S₁₃", "nominal_atomic_percent": {"Ga": 23.0, "Ge": 10.0, "S": 13.0, "Se": 54.0}, "how_its_cells_were_made": "A learned potential (a NEP) cooled 6 melts of about 100 atoms (starting temperature 1200 K) at 0.7 K/ps, under 0.3 GPa, and another, PET-MAD, annealed them. VASP, in r²SCAN+rVV10 without spin, then relaxed each glass's atoms and volume at 0 K. The melts were cooled under a load, which was chosen to bring six trial glasses near their measured densities. So fast a quench leaves more disorder than a real glass has, and the composition may really crystallise or unmix.", "cell": "Number 1 of 6. One cell's values scatter about the glass's.", "atoms_in_the_cell": {"Ga": 22, "Ge": 10, "S": 13, "Se": 53}, "structure": {"method": "A learned potential's quench, last relaxed in r²SCAN+rVV10 by our DFT code.", "cubic_cell_side_angstrom": 13.932, "positions_angstrom": {"Ga": [[6.36, 1.83, 11.29], [10.92, 4.35, 5.59], [4.4, 0.04, 4.48], [0.1, 3.36, 7.56], [5.85, 12.56, 13.03], [3.8, 13.53, 10.57], [6.47, 3.09, 4.85], [0.89, 1.55, 11.16], [1.51, 7.58, 13.06], [9.58, 2.9, 3.1], [6.93, 2.07, 0.93], [6.61, 0.6, 7.61], [4.97, 5.31, 1.58], [1.41, 5.07, 2.09], [5.36, 9.32, 0.71], [2.17, 6.15, 7.35], [3.04, 8.45, 2.79], [12.14, 4.66, 2.17], [0.13, 12.0, 9.96], [11.93, 11.34, 4.49], [7.21, 12.35, 9.87], [6.61, 9.56, 8.07]], "Ge": [[4.51, 3.3, 7.89], [9.45, 6.7, 3.77], [13.62, 12.56, 2.15], [9.08, 11.67, 6.55], [7.0, 8.05, 3.04], [12.22, 0.83, 8.79], [0.08, 2.09, 0.68], [1.9, 11.52, 4.0], [0.62, 8.55, 9.47], [12.68, 9.71, 12.31]], "S": [[6.5, 0.8, 5.34], [7.33, 6.46, 4.52], [5.97, 3.45, 2.59], [4.16, 1.67, 11.31], [13.89, 12.73, 4.46], [3.33, 1.53, 7.2], [10.95, 6.58, 5.33], [1.42, 9.34, 4.08], [0.21, 7.01, 7.96], [8.77, 3.32, 5.18], [1.68, 1.49, 13.21], [11.95, 12.63, 9.28], [7.45, 13.71, 11.71]], "Se": [[2.97, 9.16, 0.48], [1.28, 10.55, 8.35], [2.03, 12.45, 1.8], [3.85, 7.75, 6.55], [10.25, 9.75, 7.31], [5.31, 12.96, 2.49], [5.19, 12.86, 8.62], [9.71, 8.1, 13.47], [2.97, 1.87, 5.03], [4.17, 4.61, 13.38], [1.23, 4.55, 5.88], [6.72, 2.69, 8.9], [5.04, 0.47, 0.62], [3.58, 11.96, 5.55], [8.87, 1.1, 1.82], [9.7, 5.18, 1.92], [10.26, 2.04, 8.12], [8.75, 13.46, 8.25], [10.05, 12.8, 4.78], [12.49, 3.75, 13.91], [3.37, 6.07, 3.24], [4.01, 11.65, 11.91], [11.91, 2.91, 3.9], [3.23, 4.86, 9.3], [12.35, 9.84, 6.29], [7.11, 3.43, 12.9], [5.23, 9.6, 3.28], [6.54, 7.08, 0.88], [13.68, 1.11, 6.98], [11.54, 4.1, 7.92], [13.56, 6.39, 2.85], [12.43, 0.38, 1.18], [6.67, 7.1, 8.13], [1.04, 3.77, 9.87], [2.38, 7.92, 10.91], [12.1, 10.76, 2.17], [0.25, 11.5, 12.29], [12.33, 8.89, 10.13], [6.95, 10.83, 6.07], [7.67, 10.09, 10.1], [7.07, 10.8, 0.11], [8.64, 5.54, 10.75], [1.64, 13.88, 9.58], [1.84, 5.22, 13.6], [10.4, 6.37, 12.04], [4.15, 9.15, 8.38], [9.19, 8.94, 2.96], [13.28, 8.05, 13.87], [8.87, 6.67, 8.69], [1.4, 2.73, 2.54], [12.58, 2.18, 10.76], [5.27, 4.64, 6.15], [10.36, 10.21, 12.68]]}}, "density": {"method": "The volume that VASP's r²SCAN+rVV10 gave after the learned potential's quench.", "known_error": "It was about 4% under the measured density in 32 chalcogenide glasses and films.", "g_per_cm3": 4.21}, "thermal_conductivity": {"method": "Calculated by the harmonic theory of Allen and Feldman, in r²SCAN+rVV10 without spin, by our plane-wave PAW DFT code. That relaxed the cell's atoms again at its volume, to 0.003 eV/Å, and found its force constants by perturbation theory, at 420 eV and Γ. They were interpolated to 4×4×4 wavevectors. The long-ranged forces of the Born charges are left out in this cell, where the filled and empty levels at that k-point, which may be a defect's, lie within 0.5 eV, and the levels there are smeared by 0.05 eV. A mode's diffusivity sums its couplings to the others by the heat flux, and we gave that sum's delta function a Gaussian's standard deviation of 0.48 meV, which is four spacings of the lower half of the modes. The modes have Bose–Einstein statistics, and the structure is frozen at every temperature. Anharmonicity, the long free paths of sound waves, any electrons' heat and a film's interfaces are left out.", "known_error": "It usually reads low, and it failed its check on changes. For about 35 chalcogenide glasses and films at room temperature, it gave a median of about 0.75 of the measured value, and 0.6 to 1.15 for eight in ten. Most bulk selenides read about 0.7, as did Ge₂Sb₂Te₅, the best-measured film, while one laboratory's films and two Te-rich glasses mostly read high. It followed the changes among bulk Ge–Ga–Se glasses, but among like tellurides it did worse than assuming none. Other temperatures are unchecked, and many such glasses soften or crystallise below 600 K.", "at_300_k_w_per_m_k": 0.171, "along_x_y_and_z_at_300_k_w_per_m_k": [0.184, 0.171, 0.159], "by_temperature_w_per_m_k": {"100 K": 0.151, "150 K": 0.162, "200 K": 0.167, "250 K": 0.17, "300 K": 0.171, "400 K": 0.173, "500 K": 0.173, "600 K": 0.174}}, "run_times": ["r²SCAN+rVV10 relaxation, perturbation theory and Allen–Feldman sums in our DFT code (98 atoms): 2,760 s on 16 vCPUs (AMD EPYC)."]}